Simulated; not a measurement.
{"formula": "AuInSe2", "space_group": "I-42m", "property": "Seebeck coefficient against doping and temperature", "of": {"carriers": "electrons"}, "method": {"name": "Boltzmann equation at a constant relaxation time, on HSE06's bands with spin–orbit coupling, as our own script fitted them to its levels and r²SCAN's", "program": "The DFT code and BoltzTraP2 26.3.1", "known_error": "In our only tests with gaps over 1 eV in r²SCAN, on three oxides and TiCoSb, whose gaps reach 2.2 eV, it fell short of all 14 measured coefficients, typically by a third."}, "notes": ["BoltzTraP2 interpolated the bands from 231 k-points that symmetry leaves distinct, and misses further points near the edges by about 1 meV.", "Each mass is that of one parabolic band with as many electrons and the same conductivity or Seebeck coefficient.", "The values without an axis are for grains of all orientations side by side.", "While one sign of carrier conducts, the coefficient depends on how the relaxation time changes with energy, and not on its length. The second set of values has scattering in proportion to the density of states, which in doped crystals missed measurements by more, nearly always falling short, and sometimes had the wrong sign.", "Doping only moves the Fermi level in the static crystal's bands, which is crude at 10²¹ per cm³. Phonon drag and polarons are left out, and whether the crystal can be so doped or so heated isn't calculated.", "The remaining notes are on the crystal's structure and ground state.", "The gap in r²SCAN+rVV10 is typically 20 to 30% too narrow, by our tests.", "With spin–orbit coupling a gap in r²SCAN+rVV10 is usually too narrow, so it needn't be nearer the real one than the gap without."], "values": {"net_doping_per_cm3": [1e+18, 1e+19, 1e+20, 1e+21], "seebeck_coefficient_microvolt_per_K": {"300 K": [-371, -185, -68, -32], "600 K": [-482, -290, -146, -62], "900 K": [-570, -376, -208, -88]}, "seebeck_coefficient_with_scattering_by_density_of_states_microvolt_per_K": {"300 K": [-316, -136, -13, 0], "600 K": [-405, -212, -50, -2], "900 K": [-465, -269, -94, -7]}, "seebeck_coefficient_by_axis_microvolt_per_K": {"a": {"300 K": [-371, -185, -69, -35], "600 K": [-484, -292, -149, -69], "900 K": [-575, -381, -215, -98]}, "c": {"300 K": [-371, -185, -66, -26], "600 K": [-480, -287, -140, -45], "900 K": [-560, -366, -195, -64]}}, "conductivity_over_relaxation_time_1e18_per_ohm_m_s": {"300 K": [0.068, 0.67, 5.6, 42], "600 K": [0.061, 0.6, 5.4, 39], "900 K": [0.054, 0.53, 4.9, 35]}, "conductivity_over_relaxation_time_by_axis_1e18_per_ohm_m_s": {"a": {"300 K": [0.067, 0.65, 5.5, 43], "600 K": [0.06, 0.59, 5.3, 41], "900 K": [0.054, 0.53, 4.9, 38]}, "c": {"300 K": [0.071, 0.69, 5.8, 38], "600 K": [0.063, 0.62, 5.4, 34], "900 K": [0.054, 0.53, 4.8, 29]}}, "fermi_level_above_the_conduction_band_bottom_eV": {"300 K": [-0.05, 0.03, 0.17, 0.44], "600 K": [-0.15, -0.03, 0.14, 0.43], "900 K": [-0.3, -0.11, 0.1, 0.4]}, "conductivity_mass_in_electron_masses": {"300 K": [0.41, 0.42, 0.5, 0.68], "600 K": [0.46, 0.47, 0.53, 0.73], "900 K": [0.52, 0.53, 0.58, 0.81]}, "seebeck_mass_in_electron_masses": {"300 K": [0.39, 0.39, 0.5, 1.1], "600 K": [0.46, 0.47, 0.63, 1.1], "900 K": [0.61, 0.62, 0.74, 1.0]}, "highest_power_factor_over_relaxation_time_1e10_W_per_m_K2_s": {"300 K": 6.1, "600 K": 19, "900 K": 31}, "doping_at_that_power_factor_per_cm3": {"300 K": 4e+20, "600 K": 5e+20, "900 K": 5e+20}, "seebeck_coefficient_at_that_power_factor_microvolt_per_K": {"300 K": -55, "600 K": -94, "900 K": -124}, "with_a_coefficient_of_at_least_100_microvolt_per_K": {"highest_power_factor_over_relaxation_time_1e10_W_per_m_K2_s": {"300 K": 2.4, "600 K": 18}, "doping_at_that_power_factor_per_cm3": {"300 K": 2e+19, "600 K": 4e+20}, "seebeck_coefficient_at_that_power_factor_microvolt_per_K": {"300 K": -130, "600 K": -101}}, "gap_of_these_bands_eV": 2.24}, "structure": {"cell": {"a": 5.805, "c": 13.158}, "sites": [["Au", "4e", 0, 0, 0.1083], ["In", "4d", 0, 0.5, 0.25], ["Se", "8i", 0.2061, 0.2061, 0.3745]], "relaxed_in": "r²SCAN+rVV10", "starting_structure": "a calculated one from the Open Quantum Materials Database"}, "ground_state": {"method": "r²SCAN+rVV10", "program": "dft", "energy_above_hull_meV_per_atom": 16, "magnetic_order": "none"}, "notes_on_the_results": {"notes": ["The bands are r²SCAN's, corrected by a fit to HSE06's own levels at 35 k-points. Near the edges the fit misses a point that is left out of it by about 7 meV, on average.", "The bands have a gap of 2.24 eV, against a gap of 1.71 eV in r²SCAN with spin–orbit coupling.", "Within 0.3 eV of their bottom, the conduction bands have minima at Γ (one valley) and at the zone-boundary point k = (0.5, 0.5, 0) (2 valleys, 0.23 eV higher). Here k is in the reciprocal axes of the conventional cell. Valleys with a barrier of under 15 meV between them count as one.", "The highest power factor is sought among the dopings of 10¹⁷ to 10²¹ per cm³ that give the coefficient the carriers' own sign, and leave the Fermi level within 0.5 eV of the gap. At 300 and 600 K its coefficient is under 100 μV/K in size, so the carriers' own conduction of heat would leave a poor thermoelectric."]}, "run_times": {"this_property": ["r²SCAN single point, 2 runs (8 atoms): 8 s (75 k-points) and 14 s (200 k-points) on 4 vCPUs (AMD EPYC).", "r²SCAN single point with band energies, 3 runs (8 atoms, 75 k-points): from 10 s (bands at 11 k-points) to 52 s (bands at 50 k-points) on 4 vCPUs (AMD EPYC), summing to 93 s.", "r²SCAN+SOC single point with band energies, 6 runs (8 atoms, 75 k-points): from 12 s (bands at 15 k-points) to 26 s (bands at 60 k-points) on 16 vCPUs (AMD EPYC), summing to 1.8 min.", "r²SCAN+SOC single point with band energies (8 atoms, 75 k-points, bands at 5 k-points): 35 s on 4 vCPUs (Intel Xeon).", "Gaussian-process model of a hybrid's correction to the bands, 3 runs: 1 to 2 s each on 4 vCPUs (AMD EPYC), summing to 4 s.", "HSE06+SOC single point with band energies, 2 runs (8 atoms, 16 k-points, light settings): 1.9 min (bands at 12 k-points) and 2.0 min (bands at 18 k-points) on 16 vCPUs (AMD EPYC).", "BoltzTraP2, band interpolation and Boltzmann transport (8 atoms, 20 bands, 231 irreducible k-points): 7 s on 4 vCPUs (AMD EPYC).", "BoltzTraP2, band interpolation and search for valleys (8 atoms, 20 bands, 231 irreducible k-points): 3 s on 4 vCPUs (AMD EPYC).", "Together these used 1.7 vCPU-hours."]}}